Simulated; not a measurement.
{"formula": "MnTcO4F", "space_group": "C2/m", "property": "relaxed structure and formation energy", "method": {"name": "r²SCAN+U (U = 1.7 eV on Mn)", "program": "dft", "known_error": "On oxides and halides with a U in our tests, it missed measured formation enthalpies by 0.03 eV per atom and volumes by 1% on average. Its competing phases and elements may have used any of our builds. Put on one zero, their energies agreed within 0.13 meV per atom in nine of ten, but about one magnetic run in fifty ended in another state."}, "notes": ["A learned potential took the relaxation's first steps, and DFT finished it. No distortion of lower symmetry was looked for, except any that an order of spins or orbitals brings, so the crystal may be unstable against one.", "The hull is built from a list of measured and predicted phases of these elements, in the same method. Most of those were relaxed by a learned potential and then loosely by DFT, which in a few left the potential's cell as it was.", "The energies of the metals with a U, and of O₂, F₂ and Cl₂, each have a shift that is fitted to measured formation enthalpies.", "In our tests on fluorides of Cr and Co, the method favoured the metal's higher valence by about 0.2 eV per metal atom, which bears on the energy above the hull.", "The density takes Tc's mass number as 98.", "A label such as O1 counts that element's sites, in the structure's order.", "The formation energy is relative to Mn's fitted energy, hcp Tc, O₂'s fitted energy and F₂'s fitted energy.", "Our list of phases has no other structure of this formula, so none was compared.", "Technetium has no stable isotope, so this crystal is radioactive.", "Its gap is called direct or indirect in the zone of the magnetic cell, which is twice as large as the crystal's primitive cell and folds its bands.", "In our tests on oxides, the gap in r²SCAN with a U missed measured ones by 0.5 eV on average, and was about as often too wide as too narrow.", "r²SCAN+U can choose the wrong magnetic order, or give one to a crystal that really has none."], "values": {"formation_energy_eV_per_atom": -1.963, "energy_above_hull_meV_per_atom": 37, "band_gap_eV": 1.39, "gap_is_direct": true, "least_direct_gap_eV": 1.39, "density_g_per_cm3": 3.46, "volume_Å3_per_atom": 16.18, "magnetic_order": "antiferromagnetic", "kind_of_order_is_decided_in_this_method": true, "net_moment_μB_per_formula_unit": 0.0, "dimensions_of_bonding": 3, "is_polar": false, "nearest_neighbours_Å": {"Tc–O": 1.71, "Mn–F": 2.02}, "neighbours": {"Mn": "2 F at 2.02 and 2.04 Å and 4 O (1 at 2.14, 2 at 2.16 and 1 at 2.18 Å) [MnF₂O₄ octahedron, angles 81 to 101°]", "Tc": "4 O (2 at 1.71 and 2 at 1.72 Å) [TcO₄ tetrahedron]", "O1": "1 Tc at 1.72 Å and 1 Mn at 2.18 Å (Tc–O–Mn 149°)", "O2": "1 Tc at 1.72 Å and 1 Mn at 2.14 Å (Tc–O–Mn 165°)", "O3": "1 Tc at 1.71 Å and 1 Mn at 2.16 Å (Tc–O–Mn 148°)", "F": "2 Mn at 2.02 and 2.04 Å (99° apart)"}, "shortest_distances_of_other_pairs_Å": {"Mn–Mn": 3.09, "Mn–Tc": 3.72}, "lowest_mixture_of_other_formulas": [{"formula": "MnTc2O8", "space_group": "P-3m1", "share_of_atoms": 0.786, "formation_energy_eV_per_atom": -1.74, "structure_is_by_analogy": true}, {"formula": "MnF2", "space_group": "P4_2/mnm", "share_of_atoms": 0.214, "formation_energy_eV_per_atom": -2.953, "structure_is_from": "the Materials Project"}], "energy_above_that_mixture_meV_per_atom": 37}, "structure": {"cell": {"a": 8.792, "b": 7.122, "c": 8.083, "beta": 116.47}, "sites": [["Mn", "4i", 0.1683, 0, 0.1804], ["Tc", "4i", 0.3592, 0, 0.7007], ["O", "4i", 0.2166, 0, 0.47], ["O", "4i", 0.4376, 0, 0.2793], ["O", "8j", 0.1694, 0.3032, 0.1949], ["F", "4i", 0.0871, 0, 0.9033]], "relaxed_in": "r²SCAN+U (U = 1.7 eV on Mn)", "before_relaxation": {"source": "a calculated one from the Alexandria database", "space_group": "C2/m", "cell": {"a": 8.98, "b": 7.243, "c": 8.511, "beta": 117.85}, "sites": [["Mn", "4i", 0.1647, 0, 0.1834], ["Tc", "4i", 0.36, 0, 0.6924], ["O", "4i", 0.2175, 0, 0.4657], ["O", "4i", 0.4354, 0, 0.2814], ["O", "8j", 0.1706, 0.3036, 0.2088], ["F", "4i", 0.0933, 0, 0.9161]]}}, "notes_on_the_results": {"notes": ["Through its 4 O and 2 F, Mn shares an edge with 1 Mn, and corners with 4 Tc. Through its 4 O, Tc shares corners with 4 Mn.", "Occupations of the d shells' natural orbitals, out of 1 for each spin, with U = 1.7 eV on Mn: Mn, majority 0.99 × 3, 0.96, 0.95 and minority 0.09, 0.08, 0.03 × 3."]}, "run_times": {"relaxation_and_ground_state": ["The learned potential PET-OMat, first guess at the structure, which DFT may not use (14 atoms): 11 s on 4 vCPUs (Intel Xeon).", "r²SCAN+U single point, 7 runs (14 atoms, spin-polarised): from 13 s (50 k-points, light settings) to 30 s (45 k-points) on 4 vCPUs (Intel Xeon), summing to 2.5 min.", "r²SCAN+U single point, 12 runs (spin-polarised): from 9 s (28 atoms, 32 k-points, light settings) to 20 s (28 atoms, 24 k-points, light settings) on 16 vCPUs (Intel Xeon), summing to 3.0 min.", "r²SCAN+U relaxation (14 atoms, 45 k-points, spin-polarised, 9 steps): 17 s on 16 vCPUs (Intel Xeon).", "r²SCAN+U single point with band energies, 3 runs (28 atoms, 90 k-points, spin-polarised): from 43 s (bands at 36 k-points) to 65 s (bands at 75 k-points) on 16 vCPUs (Intel Xeon), summing to 2.6 min.", "Together these used 1.7 vCPU-hours."]}}